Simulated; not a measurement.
{"material": "amorphous Ge₁₀Si₅S₈₅", "nominal_atomic_percent": {"Ge": 10.0, "S": 85.0, "Si": 5.0}, "how_its_cells_were_made": "A learned potential (a NEP) cooled 6 melts of about 100 atoms (starting temperature 1200 K) at 0.7 K/ps, under 0.3 GPa, and another, PET-MAD, annealed them. VASP, in r²SCAN+rVV10 without spin, then relaxed each glass's atoms and volume at 0 K. The melts were cooled under a load, which was chosen to bring six trial glasses near their measured densities. So fast a quench leaves more disorder than a real glass has, and the composition may really crystallise or unmix.", "cell": "Number 6 of 6. One cell's values scatter about the glass's.", "atoms_in_the_cell": {"Ge": 10, "S": 85, "Si": 5}, "structure": {"method": "A learned potential's quench, last relaxed in r²SCAN+rVV10 by our DFT code.", "cubic_cell_side_angstrom": 13.941, "positions_angstrom": {"Ge": [[9.7, 11.73, 8.41], [6.64, 4.8, 12.06], [13.07, 5.26, 2.42], [10.51, 13.52, 0.85], [13.36, 3.33, 9.5], [6.98, 5.24, 1.41], [6.76, 12.43, 6.92], [1.6, 10.34, 6.86], [11.52, 13.72, 12.01], [11.5, 7.83, 0.8]], "S": [[5.49, 5.95, 2.92], [13.53, 7.14, 1.34], [12.55, 3.87, 5.41], [13.7, 2.65, 11.62], [9.37, 5.72, 6.8], [1.62, 9.92, 1.07], [8.44, 12.4, 5.4], [1.91, 5.84, 5.75], [1.04, 4.79, 8.93], [0.29, 8.63, 12.25], [9.03, 5.0, 2.26], [8.62, 0.97, 3.37], [5.35, 10.73, 6.57], [2.71, 6.29, 12.61], [13.37, 1.55, 8.13], [8.6, 9.98, 11.03], [13.51, 13.73, 4.7], [3.73, 2.32, 3.04], [13.35, 10.17, 7.34], [7.02, 5.82, 9.01], [12.95, 12.79, 10.57], [6.81, 7.4, 5.62], [12.73, 10.07, 5.36], [2.67, 9.44, 8.61], [10.63, 12.01, 2.49], [8.8, 10.41, 5.3], [3.02, 13.83, 1.17], [12.32, 6.35, 9.65], [3.66, 10.29, 1.13], [11.44, 4.5, 9.3], [10.44, 10.57, 10.19], [5.86, 3.31, 5.39], [2.75, 1.97, 1.28], [6.19, 3.17, 1.0], [5.62, 11.11, 12.04], [9.41, 1.41, 1.57], [6.65, 0.27, 2.93], [7.43, 2.93, 6.73], [4.85, 9.23, 12.2], [6.77, 12.92, 1.44], [1.94, 10.88, 9.89], [3.79, 5.78, 6.48], [11.42, 9.78, 13.69], [7.7, 12.59, 8.92], [13.75, 6.32, 8.2], [12.04, 3.78, 1.09], [11.48, 2.25, 4.64], [9.72, 12.71, 12.85], [7.47, 9.03, 9.68], [1.58, 4.75, 13.3], [10.46, 8.54, 2.66], [8.12, 10.17, 0.64], [9.69, 9.89, 7.15], [8.7, 4.21, 11.34], [12.69, 1.25, 3.37], [1.87, 9.44, 4.81], [1.71, 3.08, 12.07], [11.97, 5.55, 4.37], [6.15, 7.74, 3.74], [8.88, 7.06, 5.37], [5.42, 5.54, 10.35], [11.07, 13.28, 7.54], [0.48, 12.55, 3.31], [6.9, 6.47, 13.52], [7.05, 10.93, 2.21], [2.39, 1.35, 4.33], [12.46, 0.33, 0.0], [1.17, 4.42, 2.85], [2.0, 6.11, 3.68], [4.29, 3.74, 6.61], [5.36, 3.28, 13.05], [3.33, 12.42, 10.0], [10.76, 1.3, 10.54], [9.31, 3.25, 13.07], [3.99, 12.09, 3.85], [4.72, 8.77, 0.3], [4.0, 12.38, 11.94], [10.47, 6.49, 13.29], [5.25, 0.1, 6.61], [8.31, 7.08, 9.9], [1.02, 10.37, 13.08], [2.16, 12.52, 6.82], [13.91, 8.56, 4.7], [9.09, 3.82, 5.98], [1.71, 7.5, 11.27]], "Si": [[4.1, 12.36, 5.96], [10.14, 10.24, 1.4], [2.45, 13.44, 3.23], [12.05, 0.25, 9.19], [10.2, 4.71, 0.48]]}}, "density": {"method": "The volume that VASP's r²SCAN+rVV10 gave after the learned potential's quench.", "known_error": "It was about 4% under the measured density in 32 chalcogenide glasses and films.", "g_per_cm3": 2.2}, "thermal_conductivity": {"method": "Calculated by the harmonic theory of Allen and Feldman, in r²SCAN+rVV10 without spin, by our plane-wave PAW DFT code. That relaxed the cell's atoms again at its volume, to 0.003 eV/Å, and found its force constants by perturbation theory, at 300 eV and Γ. They were interpolated to 4×4×4 wavevectors, with the long-ranged forces of the Born charges. A mode's diffusivity sums its couplings to the others by the heat flux, and we gave that sum's delta function a Gaussian's standard deviation of 0.69 meV, which is four spacings of the lower half of the modes. The modes have Bose–Einstein statistics, and the structure is frozen at every temperature. Anharmonicity, the long free paths of sound waves, any electrons' heat and a film's interfaces are left out.", "known_error": "It usually reads low, and it failed its check on changes. For about 35 chalcogenide glasses and films at room temperature, it gave a median of about 0.75 of the measured value, and 0.6 to 1.15 for eight in ten. Most bulk selenides read about 0.7, as did Ge₂Sb₂Te₅, the best-measured film, while one laboratory's films and two Te-rich glasses mostly read high. It followed the changes among bulk Ge–Ga–Se glasses, but among like tellurides it did worse than assuming none. Other temperatures are unchecked, and many such glasses soften or crystallise below 600 K.", "at_300_k_w_per_m_k": 0.147, "along_x_y_and_z_at_300_k_w_per_m_k": [0.158, 0.155, 0.127], "by_temperature_w_per_m_k": {"100 K": 0.124, "150 K": 0.136, "200 K": 0.141, "250 K": 0.145, "300 K": 0.147, "400 K": 0.149, "500 K": 0.15, "600 K": 0.15}}, "dielectric_response": {"method": "Perturbation theory in r²SCAN+rVV10 by our DFT code, on one shifted k-point, with the ions' part from the harmonic modes at Γ. One soft mode can dominate that part in a cell.", "known_error": "These weren't checked against measurements, and defect levels in a quenched cell's gap can inflate them. In 99 chalcogenide cells the electronic constant was a median 6% above that of a method in VASP, and the static one 9%.", "electronic_dielectric_constant": 4.35, "static_dielectric_constant": 5.1, "mean_born_charges_e": {"Ge": 2.3, "S": -0.42, "Si": 2.46}}, "run_times": ["r²SCAN+rVV10 relaxation, perturbation theory with a field and Allen–Feldman sums in our DFT code (100 atoms): 468 s on 16 vCPUs (AMD EPYC)."]}